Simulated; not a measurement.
{"property": "XPS core-level shifts at a defect", "host": "hafnon, HfSiO₄", "formula": "HfSiO4", "space_group": "I4_1/amd", "defect": "La on a site of Hf", "symbol": "La_Hf(-1)", "charge": -1, "series": ["Core-level shifts of the host's atoms around a guest on a site of Hf in hafnon, HfSiO₄"], "method": "Every value is calculated by DFT, and not measured, in the plane-wave PAW program VASP 6.6.1. The cell has 180 sites, on a lattice from r²SCAN in our DFT code, with one mean-value k-point, a cutoff of 410 eV and the PAW files Hf_sv_GW, La, O and Si_GW. The start is the lowest state of this charge in an earlier search of many sites, shapes and spins, in r²SCAN and HSE06. Its relaxation is in the meta-GGA r²SCAN, as a closed shell. That state's bonds, charges and core levels are used to choose at most three atoms, within 5.5 Å of the defect. On that structure, r²SCAN, the screened hybrid HSE06 and the GGA PBEsol give each one's binding energy as the difference of two total energies (ΔSCF), without and with a whole core hole. Its electron leaves the cell, the valence electrons relax, and the atoms and the other core electrons are held. The hole has no spin, and there is no spin–orbit coupling. Such an energy holds a constant of the PAW file, so only its shift is given, from a reference in the same supercell. Our own code aligns each cell with the perfect one by its far atoms' core levels, and takes out the potential of a charged defect's images, as Kumagai and Oba's point charges (Phys. Rev. B 89, 195205) in the crystal's calculated static permittivity. Bader charges are from critic2, with the smooth valence density summed in the whole density's basins, so they can differ from all-electron ones. The warm-ups start from neutral atoms' density, which in a charged cell draws a harmless warning from VASP's mixer (BRMIX).", "definitions": "A positive shift is to a higher binding energy. It's that between two peaks of one sample, with one Fermi level, in the limit of few defects. A defect that moves the Fermi level also moves all the peaks together, which isn't counted. A charged defect's own potential is counted, with no screening by free carriers or by a nearby defect of the other sign. The initial-state part is from the Kohn–Sham core level in the ground state, and the screening part is the rest, which is negative where the electrons screen the hole better than at the reference. The final state is the one that an SCF with a closed shell reached, and there are no satellites, widths or intensities. Few atoms lie beside a dilute defect, so a shift doesn't show that its peak could be seen. A small v is a vacancy.", "lab_check": "This method missed its lab check, whose mark was a mean miss of 25%. On 36 shifts of a host's atom with one or two known bonds changed, r²SCAN's mean miss was 0.63 eV, or 56% of the measured shifts' mean size (59% in HSE06 and 52% in PBEsol). Of the 34 that were measured at 0.3 eV or more, it gave 33 the right sign and 1 almost no shift, but it gave the smaller shift of Si–H in silicon the wrong sign. All are lines of O, C, Si, Ge or As, so no metal's line was checked, and none was measured at a lone defect in a bulk crystal. They are of the same bond at a surface, at an interface or in a film, where its strain, screening and charge differ. Our shift was too large in 13 of the 14 where our defect was charged (mostly O–H), and too small in 15 of the 22 where it was neutral. On 6 shifts between two forms of a guest, mostly in heavily doped or implanted samples, r²SCAN's mean miss was 2.55 eV (89%), with every sign right. Most of that miss is from two shifts in SiO₂ between forms of opposite charge, which it made about 2.5 times too large.", "known_error": "In our tests in r²SCAN, a cell about twice as large moved 35 shifts at 16 charged defects by a mean 0.02 eV (1.5% of their mean size) and at most 0.08, and 12 shifts at 6 neutral ones by a mean 0.04 eV (6%) and at most 0.15, at a deep defect in silicon. A cutoff of 600 eV with harder PAW files for the light elements moved 20 shifts by a mean 0.01 eV (0.7%). Like atoms' core levels in the perfect cells differ by up to 0.04 eV, and mostly by under 0.01, so a shift of under 0.1 eV means little. Searching 61 defects again, with three times the random moves, found a lower state at 7 of their 183 stable charges (4%).", "notes": ["La's own line isn't given, as charge that falls into its 4f shell splits that line.", "In our tests on a few gas molecules, the frozen core of this PAW file for Si made Si 2p shifts about 10% larger than all-electron ΔSCF's in PySCF with bonds to F or Cl, and about 20% with bonds to O.", "In our tests on a few gas molecules, this PAW file for Hf, with its frozen core, made Hf 4f shifts from the HfO₂ molecule's line about 0.3 eV (19%) larger than all-electron ΔSCF's in PySCF."], "lines": [{"line": "O 1s", "atom": "O3", "which": "the O whose bonds the defect changes most, or one of several such, which is on or near a site of its own, 2.3 Å from the nearest part of the defect", "neighbours_in_r²SCAN": "1 Si at 1.60 Å, 1 Hf at 2.14 Å and 1 La at 2.31 Å", "Bader_charge_in_r²SCAN_e": -1.49, "against": "the line of O in the perfect crystal", "shift_eV": {"r²SCAN": -0.72, "HSE06": -0.72, "PBEsol": -0.69}, "agreement_between_methods": "The three methods agree on the sign. They span 0.03 eV, or 4% of their mean size.", "parts_in_r²SCAN_eV": {"initial_state": -0.79, "screening": 0.07}, "alignment_and_images_included_in_r²SCAN_eV": -0.2, "reference_sites_in_r²SCAN": [{"neighbours": "1 Si at 1.62 Å and 2 Hf at 2.12 to 2.26 Å", "Bader_charge_e": -1.48}]}, {"line": "Si 2p", "atom": "Si11", "which": "of the Si at and around the defect, the one with the largest initial-state shift, which is on or near a site of its own, 3.1 Å from the nearest part of the defect", "neighbours_in_r²SCAN": "4 O at 1.61 to 1.63 Å", "Bader_charge_in_r²SCAN_e": 3.19, "against": "the line of Si in the perfect crystal", "shift_eV": {"r²SCAN": -0.49, "HSE06": -0.49, "PBEsol": -0.47}, "agreement_between_methods": "The three methods agree on the sign. They span 0.02 eV, or 4% of their mean size.", "parts_in_r²SCAN_eV": {"initial_state": -0.49, "screening": 0.0}, "alignment_and_images_included_in_r²SCAN_eV": -0.19, "reference_sites_in_r²SCAN": [{"neighbours": "4 O at 1.62 Å", "Bader_charge_e": 3.19}]}, {"line": "Hf 4f", "atom": "Hf15", "which": "of the Hf at and around the defect, the one with the largest initial-state shift, which is on or near a site of its own, 3.6 Å from the nearest part of the defect", "neighbours_in_r²SCAN": "8 O at 2.10 to 2.38 Å", "Bader_charge_in_r²SCAN_e": 2.73, "against": "the line of Hf in the perfect crystal", "shift_eV": {"r²SCAN": -0.31, "HSE06": -0.31, "PBEsol": -0.3}, "agreement_between_methods": "The three methods agree on the sign. They span 0.01 eV, or 3% of their mean size.", "parts_in_r²SCAN_eV": {"initial_state": -0.32, "screening": 0.01}, "alignment_and_images_included_in_r²SCAN_eV": -0.19, "reference_sites_in_r²SCAN": [{"neighbours": "8 O at 2.12 to 2.26 Å", "Bader_charge_e": 2.74}]}], "structure_in_r²SCAN": {"shape": "One La lies on an 8-fold site of Hf, with 8 O at 2.31 to 2.46 Å.", "largest_force_eV_per_Å": 0.02, "triplet_above_the_closed_shell_at_this_structure_and_k_point_eV": 6.05, "nearest_and_most_shifted_atoms": {"columns": "atom, x, y and z (Å from the defect's middle), Bader charge (e), and initial-state shift (eV; Hf 4f, O 1s and Si 2p) from its own site in the perfect crystal, or for one of the defect's own atoms from its reference", "rows": ["La1 0.000 0.000 0.000 +2.22 –", "O2 2.282 0.007 0.367 -1.49 -0.79", "O3 -2.282 -0.006 0.368 -1.49 -0.79", "O4 0.007 -2.282 -0.369 -1.49 -0.79", "O5 -0.008 2.283 -0.369 -1.49 -0.79", "O6 -0.001 -1.297 2.094 -1.50 -0.62", "O7 0.001 1.297 2.094 -1.50 -0.62", "O8 1.297 -0.001 -2.094 -1.50 -0.62", "O9 -1.297 0.001 -2.095 -1.50 -0.62", "Si10 0.000 0.000 3.053 +3.19 -0.49", "Si11 0.000 0.000 -3.055 +3.19 -0.49", "Hf12 0.002 -3.315 1.508 +2.73 -0.32", "Hf13 -0.002 3.315 1.508 +2.73 -0.32", "Hf14 -3.314 -0.001 -1.510 +2.73 -0.32", "Hf15 3.315 0.002 -1.510 +2.73 -0.32", "Si16 3.413 0.004 1.500 +3.19 -0.46"]}, "primitive_cell_Å": ["3.2906 3.2906 2.9854", "-3.2906 -3.2906 2.9854", "3.2906 -3.2906 -2.9854"], "supercell_matrix": [[3, 1, 1], [-1, 0, 2], [-2, -3, -2]], "nearest_image_Å": 13.7}, "run_times": ["r²SCAN relaxation in VASP, with core levels and a triplet's single point (180 atoms): 980 s on 16 vCPUs (AMD EPYC).", "r²SCAN relaxation of the perfect cell in VASP, with core levels (180 atoms): 632 s on 16 vCPUs (AMD EPYC).", "r²SCAN single point in VASP, and its Bader charges in critic2, 2 runs (180 atoms): 389 to 506 s each on 16 vCPUs (AMD EPYC, Intel Xeon).", "r²SCAN single points without a core hole and with each, in VASP, from a semilocal warm-up, 4 runs (180 atoms): 908 to 1,886 s each on 16 vCPUs (AMD EPYC).", "HSE06 single point without a core hole, in VASP, from a semilocal warm-up, 2 runs (180 atoms): 2,294 to 2,858 s each on 16 vCPUs (AMD EPYC).", "HSE06 single point with a core hole, in VASP, from a semilocal warm-up, 6 runs (180 atoms): 2,060 to 2,800 s each on 16 vCPUs (AMD EPYC).", "PBEsol single points without a core hole and with each, in VASP, from a semilocal warm-up, 4 runs (180 atoms): 298 to 963 s each on 16 vCPUs (AMD EPYC).", "PBEsol single point without a core hole, in VASP, from a semilocal warm-up (180 atoms): 259 s on 16 vCPUs (AMD EPYC)."]}